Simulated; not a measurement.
{"formula": "LaLuO3", "space_group": "Pnma", "property": "barrier to an ion's migration", "of": {"ion": "La", "charge": 3, "mechanism": "vacancy", "path": "the easiest"}, "method": {"name": "r²SCAN in a supercell, on paths from nudged elastic bands in the learned potential PET-MAD", "program": "The DFT code, with UPET 0.3.1 and ASE 3.30 for the paths"}, "notes": ["The barrier is the least energy, above the lowest form of one isolated vacancy, at which the hops that were found join into an endless path. The energy to make the vacancy, its binding to other defects, and zero-point motion are left out.", "The supercell has 80 atoms and repeats every 11.6 Å, with the crystal's lattice held. The vacancy is made by removing La³⁺, against a uniform background charge, so no polaron goes with it. A real vacancy may take a lower charge than that.", "The potential's own values and the size corrections come from structures that the learned potential PET-MAD relaxed and DFT didn't. The potential was trained on r²SCAN, and has no notion of charge.", "Each energy has its own size correction, for the strain between the defect and its periodic copies, which the potential finds in a cell of 320 atoms. By a sum over point charges, the charge's interaction with its copies makes the barrier too high by about 1.7 eV divided by the static permittivity, which wasn't calculated.", "Fixed settings of the search for hops, unless a run says otherwise: BFGS relaxes the defect's forms to 0.015 eV/Å or for 150 steps, whichever comes first. A band starts with 5 to 9 images between its ends, and has springs of 1 eV/Å² and the improved tangent. FIRE moves it to 0.3 eV/Å or for 25 steps, and then, with its top image climbing and looser limits for the others, to 0.04 eV/Å or for 80 steps. A band that passes a resting place is split there. A top image that hasn't settled is then moved on its own, by BFGS. A hop is given up if its ends relax to other places, if over 0.12 eV/Å is left on its top image, or if an atom jumps over 2.2 Å between images. In a larger cell BFGS relaxes each form and saddle to 0.01 eV/Å or for 110 steps, with a saddle kept from moving along its band. Any band still running 120 minutes into the search is stopped, and so is any relaxation at 180 minutes.", "Fixed settings of DFT's correction of a hop: it takes up to 10 quasi-Newton steps, which start from the potential's force constants and move no atom over 0.2 Å. They end once the next is predicted to change the energy by under 0.02 eV, or 0.06 after the last that is allowed, and that change is added. A saddle whose first forces reach 0.15 eV/Å (rms) is also tested by a step off it, if any step is left.", "The remaining notes are on the crystal's structure and ground state.", "The gap in r²SCAN is typically 20 to 30% too narrow, by our tests."], "caution": "Some of these results are doubtful; see the notes after them.", "values": {"barrier_eV": 3.23, "path_crosses_the_crystal": "along a", "hops_calculated_in_DFT": [{"between": "two La sites", "length_Å": 4.3, "direction": "along ⟨101⟩", "saddle_above_the_lowest_form_eV": 3.23}, {"between": "two La sites", "length_Å": 4.23, "saddle_above_the_lowest_form_eV": 3.29}, {"between": "two La sites", "length_Å": 4.07, "direction": "along ⟨101⟩", "saddle_above_the_lowest_form_eV": 3.52}], "neighbours_of_the_moving_ion": {"at_the_limiting_saddle": "4 O at 2.19 to 2.44 Å, 1 more O at 3.13 Å and 4 Lu at 3.14 to 3.27 Å", "nearest_other_atom_there": "O at 3.14 Å", "nearest_O_there_had_they_not_moved": "1.66 to 2.64 Å", "nearest_O_when_it_is_on_its_lattice_site": "6 at 2.37 to 2.76 Å"}, "size_correction_in_the_barrier_eV": 0.07, "by_the_learned_potential_alone": {"barrier_eV": 3.01, "energies_along_the_limiting_hop_without_size_correction_eV": [0.02, 0.26, 1.59, 2.94, 2.0, 1.2, 0.77, 0.39, 0.01], "limiting_hop_bows_by_Å": 0.5}}, "structure": {"cell": {"a": 6.009, "b": 8.373, "c": 5.818}, "sites": [["La", "4c", 0.0491, 0.25, 0.4856], ["Lu", "4a", 0, 0, 0], ["O", "4c", 0.4498, 0.25, 0.62], ["O", "8d", 0.1963, 0.5637, 0.6947]], "relaxed_in": "r²SCAN", "starting_structure": "a calculated one from the Materials Project"}, "ground_state": {"method": "r²SCAN", "program": "dft", "energy_above_hull_meV_per_atom": 0, "magnetic_order": "none"}, "notes_on_the_results": {"notes": ["On the potential's vacancy and saddle, r²SCAN found forces of 0.11 eV/Å (rms). Relaxing them in r²SCAN moved atoms by up to 0.06 Å. That took 1 step for the vacancy and 1 step for the saddle.", "Joining hops into one network in all three directions takes 3.29 eV, by a calculation that rests partly on structures which only the potential relaxed.", "The potential's own barrier is rough, as any over 3 eV is, since a potential learns few cells that are so squeezed.", "In the supercell the potential has 2.94 eV for the saddle that limits its own easiest path, and on the same structures, with no atom moved, a second potential, PET-OMat, has 3.00 eV.", "The search follows a limited number of forms and hops, and can miss a lower path. Of 6 candidate hops, 3 were followed to a saddle."]}, "run_times": {"this_property": ["The learned potential PET-MAD, relaxations and nudged elastic bands for a vacancy's hops (79 atoms, at least 3 paths, minima and saddles relaxed again with 319 atoms): 4.3 min on 16 vCPUs (AMD EPYC).", "The learned potential PET-MAD, finite-difference Hessian to precondition DFT's steps, 4 runs (79 atoms): 55 to 88 s each on 4 vCPUs, summing to 5.1 min.", "r²SCAN single point, 8 runs (79 atoms, 1 k-point, charged cell): 26 to 69 s each on 4 vCPUs, summing to 6.2 min.", "Together these used 1.9 vCPU-hours."]}}